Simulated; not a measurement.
{"formula": "CdAlSbTe", "space_group": "R3m", "property": "point defect", "of": {"defect": "Sb vacancy"}, "method": {"name": "HSE06 supercell at one k-point, with the atoms held where r²SCAN+rVV10 left them after a search in PBEsol, and corrected for its size", "program": "VASP 6.6.1, with our DFT code for the band gap and the permittivities, and pydefect 0.10.1 for the correction", "known_error": "Seven anion vacancies' levels were 0.5 eV from measured ones on average."}, "notes": ["Charges from +3 to −3 were calculated, in a supercell of 48 atoms whose images lie 11.8 Å apart. There, at one mean-value k-point, away from Γ, VASP relaxed 21 defect structures with PBEsol, and then, with r²SCAN+rVV10, the best at each charge that the defect held. A relaxation stops, often at its first step in the second functional, once it is predicted to gain under 4 meV more in the first or 8 meV in the second, and that gain is counted. One that runs out of steps may have up to 50 meV left. The size correction (after Kumagai and Oba) uses a static permittivity of 11.0 to 11.6 by axis.", "The remaining notes are on the crystal's structure and ground state.", "The gap in r²SCAN+rVV10 is typically 20 to 30% too narrow, by our tests.", "With spin–orbit coupling a gap in r²SCAN+rVV10 is usually too narrow, so it needn't be nearer the real one than the gap without."], "caution": "Some of these results are doubtful; see the notes after them.", "values": {"host_band_gap_eV": 1.78, "stable_charges": [3, 1, 0, -1, -2, -3], "further_charges_may_be_stable": true, "transition_levels": [{"charges": "+3/+1", "above_valence_band_eV": 0.31, "below_conduction_band_eV": 1.47}, {"charges": "+1/0", "above_valence_band_eV": 0.69, "below_conduction_band_eV": 1.09}, {"charges": "0/-1", "above_valence_band_eV": 0.69, "below_conduction_band_eV": 1.09}, {"charges": "-1/-2", "above_valence_band_eV": 1.13, "below_conduction_band_eV": 0.65}, {"charges": "-2/-3", "above_valence_band_eV": 1.61, "below_conduction_band_eV": 0.17}]}, "structure": {"cell": {"a": 4.44, "c": 22.177}, "sites": [["Cd", "3a", 0, 0, 0], ["Al", "3a", 0, 0, 0.4946], ["Sb", "3a", 0, 0, 0.1249], ["Te", "3a", 0, 0, 0.614]], "relaxed_in": "r²SCAN+rVV10", "starting_structure": "a calculated one from the Materials Project"}, "ground_state": {"method": "r²SCAN+rVV10", "program": "our DFT code", "energy_above_hull_meV_per_atom": 15, "magnetic_order": "none"}, "notes_on_the_results": {"notes": ["VASP then ran HSE06 on seven of the defect's structures and on the perfect cell, with the atoms held. Those are the states that were stable in r²SCAN or might become so, and the hybrid hasn't tested any other charge. The valence-band top is the perfect cell's highest level, moved by r²SCAN's step from its k-point to the true top, and the gap of 1.8 eV is HSE06's by our DFT code. These values leave out spin–orbit coupling, which narrows the ground state's gap by 0.23 eV.", "As the Fermi level rises through the gap, the defect's charge goes from +3 to +1, then 0, then −1, then −2, then −3. (+3/+1) lies 0.31 eV above the valence-band top and 1.47 eV below the conduction-band bottom. It takes more than one electron at once (negative U), and there the charge +2 lies 0.39 eV higher. (+1/0) lies 0.69 eV above the valence-band top and 1.09 eV below the conduction-band bottom. (0/−1) lies 0.69 eV above the valence-band top and 1.09 eV below the conduction-band bottom. (−1/−2) lies 1.13 eV above the valence-band top and 0.65 eV below the conduction-band bottom. (−2/−3) lies 1.61 eV above the valence-band top and 0.17 eV below the conduction-band bottom.", "Counting from the valence-band top, the study from r²SCAN+rVV10's energies, in the same gap, has (+3/+1) at 0.10 eV; (+1/0) at 0.50 eV; (0/−1) at 0.65 eV; (−1/−2) at 1.06 eV; (−2/−3) at 1.59 eV.", "At a charge of +3, its 3 nearest Al (at first 2.69 Å away) move about 0.7 Å outwards, and its nearest Cd (at first 2.77 Å away) moves about 0.85 Å outwards. At a charge of +1, one Cd atom nearby moves 1.3 Å towards the site, and then has 1 Al at 2.77 Å and 2 Te at 3.03 Å. At a charge of 0, with one unpaired electron and 54% of the atoms' spin on one Cd and two Al, one Cd atom nearby moves 3.0 Å, into the empty site, and then has 3 Al at 2.75 to 3.04 Å. At a charge of −1, one Cd atom nearby moves 3.0 Å, into the empty site, and then has 3 Al at 2.61 to 2.95 Å. At a charge of −2, with one unpaired electron and 43% of the atoms' spin on one Al and one Cd, one Cd atom nearby moves 2.9 Å, into the empty site, and then has 3 Al at 2.59 to 2.71 Å.", "That near the conduction-band bottom, and at so high a charge, (−2/−3) may not lie in the gap at all, given the error of the correction for the cell's size.", "At a charge of 0, −1 and −2 it has in effect become Cd on Sb's site beside a vacancy of Cd. No barrier to that change was calculated, so a plain vacancy may persist, with other levels. Only the nearest neighbours are listed, so longer bonds may be left out.", "The study in r²SCAN has these doubts, which the hybrid hasn't tested. With the Fermi level at the valence-band top, Te on Sb's site and a distant vacancy of Te together cost 1.5 eV less, so there this vacancy may turn into such a pair.", "The charge 0 is stable by only 0.01 eV, which is within this method's error, so it may not be stable at all."]}, "run_times": {"this_property": ["Our DFT code, r²SCAN single point, 2 runs (4 atoms): 2 s (75 k-points) and 7 s (338 k-points) on 4 vCPUs.", "Our DFT code, r²SCAN single point with band energies, 3 runs (4 atoms): from 3 s (75 k-points, bands at 3 k-points) to 14 s (196 k-points, bands at 4 k-points) on 4 vCPUs (AMD EPYC), summing to 23 s.", "Our DFT code, HSE06 single point with band energies (4 atoms, 75 k-points, bands at 1 k-point): 25 s on 16 vCPUs (AMD EPYC).", "Our DFT code, r²SCAN DFPT Γ-point phonons, permittivity and Born charges with their ground state (4 atoms, 108 k-points, 432-point k-mesh for the density and further k-points of its own for the field's response): 3.5 min on 4 vCPUs (Intel Xeon).", "pydefect, finite-size charge corrections, 37 runs: 2 to 3 s each on 4 vCPUs, summing to 78 s.", "Its runs, timed or not, include those on the perfect crystal, and the semilocal search for the defect's structures."]}}